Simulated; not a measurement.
{"formula": "Ac3GeSe2", "space_group": "Immm", "property": "Bader charges", "method": {"name": "r²SCAN+rVV10, with Bader's analysis of the density", "program": "our DFT code", "known_error": "In our tests on over 100 crystals, our DFT code's and VASP's mean charges of an element differed by 0.01 e in the median, and by about 0.3 e at most, in perchlorates, where our DFT code's match a calculation with all the electrons."}, "notes": ["A Bader charge is not an oxidation state: in a salt it's usually smaller, and in an alloy it also counts how the atoms share the space.", "Our own script averages the atoms' charges, and gives any maximum of the density on a bond between two like atoms of a non-metal or metalloid to those atoms.", "Electrons between the atoms, as in an electride, count as an atom's unless the density has a maximum there.", "The values leave out spin–orbit coupling."], "structure": {"cell": {"a": 4.541, "b": 6.365, "c": 13.533}, "sites": [["Ac", "2a", 0, 0, 0], ["Ac", "4i", 0, 0, 0.3396], ["Ge", "2d", 0.5, 0, 0.5], ["Se", "4j", 0.5, 0, 0.1675]], "relaxed_in": "r²SCAN+rVV10", "starting_structure": "a calculated one from the Alexandria database"}, "values": {"mean_charges_e": {"Ac": 1.73, "Ge": -2.13, "Se": -1.53}, "mean_basin_volumes_Å3": {"Ac": 27.7, "Ge": 40.0, "Se": 36.2}}, "ground_state": {"method": "r²SCAN+rVV10", "program": "our DFT code", "energy_above_hull_meV_per_atom": 0, "magnetic_order": "none"}, "run_times": {"this_property": ["Our DFT code, r²SCAN+rVV10 single point with Bader charges (6 atoms, 480 k-points): 71 s on 4 vCPUs (Intel Xeon)."]}}